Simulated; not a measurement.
{"title": "Diffusion of Li through Ti₅Si₃, by Ti vacancies", "series": ["Guests in Ti₅Si₃, on the Ti site", "Li in silicides, on a metal's site"], "method": "Plane-wave PAW DFT in our DFT code, in a neutral periodic cell of the ideal crystal, of fixed size, at 0 K, with no zero-point energy or spin–orbit coupling. The learned potential PET-OMat-S 1.0 proposed starting structures, and gives none of the values. r²SCAN relaxed them with quicker settings: a 2×2×2 k-mesh, a smearing of 0.2 eV, coarser grids, larger cores for a host's late metals, and plane waves that fade out around 390 eV. r²SCAN's energies are single points at those structures, on a 5×5×5 mesh (interpolated from a coarser one) with that cutoff at 390 eV and a search for lower electronic and magnetic states, and are extrapolated from a smearing of 0.1 eV to none. PBEsol, RPBE and optB86b-vdW gave single points on the coarse mesh, with spin only where r²SCAN has moments and with those structures stretched to each one's own lattice, and take r²SCAN's correction for the mesh.", "search": "The potential found 22 forms and tried 95 paths between them. r²SCAN then made 16 relaxations, screened the saddles that could matter by single points, and made 7 climbing-image elastic bands, from bent starts. No saddle's vibrations were calculated. The search allows one vacancy, within 5.7 Å of the guest, and at most one host atom on a wrong site, so it leaves out clusters of vacancies. This is diffusion through the perfect lattice, while in a real film grain boundaries are often much faster.", "definitions": "The migration barrier is the highest saddle of the lowest path found on which the guest can travel without end, over the defect's lowest form. The pair has to travel as a whole, so the vacancy must also get round the guest, or leave it and come back. A binding energy is positive where the two attract. The activation energies are the highest saddle over the lone guest on its site, with and without the cost of making the vacancy, and hold at low temperature while few guests are paired. But where a vacancy costs less than the binding energy, most guests on these sites are paired in equilibrium, so the one with equilibrium vacancies counts from the pair, and equals the migration barrier. Clusters aren't allowed for. A guest that prefers another sort of site has to pay that difference too. A removed host atom goes to a reservoir at either of two limits. Each is where the host meets that pure element (hexagonal close-packed Ti; diamond-cubic Si) or, if that comes first, where the other element's vacancies cost nothing. Each method has its own limits, which are named as in r²SCAN. These are outer bounds, which ignore antisites, the host's other compounds and any that the guest would form. A relaxation volume is by how much the defect would swell the crystal at a fixed shape (which the bulk modulus also assumes), and directions are on the conventional cell's three axes.", "known_errors": "Against measurements, the main method's activation energies with equilibrium vacancies, taken at a pure element's chemical potential or midway between the two and not at these records' narrower limits, were 51% off on average (2.25 eV, and at worst 101% too high, for Mo in MoSi₂) for 10 cases in TiC, ZrC, NbC, NiAl, MoSi₂, TiSi₂, CoSi₂ and TiN, and 9 were too high. That misses our mark for the values. The other functionals erred alike. The cell's size and the search's limits explain a part. The rest, which wasn't tested, is probably that real samples are off stoichiometry, and diffuse by clusters of defects or along boundaries. So diffusion in a real film may be many decades faster. The barrier wasn't checked apart from the other terms. In tests, a final mesh 1.6 times as dense moved 9 barriers by 0.01 eV on average (0.4% of their size, and 0.03 eV at most), and 21 vacancies' formation energies by 0.03 eV on average (1.4% of their size, and 0.13 eV at most). Cells of twice the size moved 14 barriers by 0.09 eV on average (3.0% of their size, and 0.39 eV at most), and 12 vacancies' formation energies by 0.07 eV on average (2.3% of their size, and 0.29 eV at most). VASP in our DFT code's place moved 7 barriers by 0.01 eV on average (0.3% of their size, and 0.02 eV at most), and 4 vacancies' formation energies by 0.01 eV on average (0.3% of their size, and 0.02 eV at most). The search can miss a lower path or form. Of 53 routes that a test searched again, twice as hard and with other potentials, 4 ended with a saddle or a resting form over 0.1 eV lower, and 2 with one that much higher, by up to 23% of the barrier. Binding energies are less sure in proportion. The denser mesh moved 7 of them by 0.03 eV on average (9% of their size, and 0.06 eV at most), and the larger cells moved 10 by 0.04 eV (10%, and 0.14 eV at most).", "host": {"name": "Ti₅Si₃", "structure": "Mn₅Si₃ type", "space_group": "P6_3/mcm (193)", "r²SCAN lattice constants, Å": [7.444, 7.444, 5.113], "r²SCAN bulk modulus, GPa": 148, "supercell": "144 sites, at least 12.89 Å from their images", "formation energy, eV per atom": {"r²SCAN": -0.81, "PBEsol": -0.84, "RPBE": -0.75, "optB86b-vdW": -0.78}, "r²SCAN chemical potentials, in eV from the pure elements'": {"Ti-rich": {"Ti": 0.0, "Si": -2.17}, "Si-rich": {"Ti": -1.3, "Si": 0.0}}}, "values": {"migration barrier, eV": {"r²SCAN": 2.59, "PBEsol": 2.51, "RPBE": 2.4, "optB86b-vdW": 2.43}, "vacancy's formation energy, eV": {"against pure Ti": {"r²SCAN": 2.87, "PBEsol": 3.0, "RPBE": 2.67, "optB86b-vdW": 2.82}, "Ti-rich": {"r²SCAN": 2.87, "PBEsol": 3.0, "RPBE": 2.67, "optB86b-vdW": 2.82}, "Si-rich": {"r²SCAN": 1.56, "PBEsol": 1.66, "RPBE": 1.47, "optB86b-vdW": 1.58}}, "activation energy with equilibrium vacancies, eV": {"Ti-rich": {"r²SCAN": 5.35, "PBEsol": 5.43, "RPBE": 4.99, "optB86b-vdW": 5.17}, "Si-rich": {"r²SCAN": 4.04, "PBEsol": 4.09, "RPBE": 3.79, "optB86b-vdW": 3.93}}, "binding energy of the lowest pair, eV": {"r²SCAN": 0.11, "PBEsol": 0.07, "RPBE": 0.08, "optB86b-vdW": 0.08}, "activation energy at a fixed concentration of vacancies, eV": {"r²SCAN": 2.48, "PBEsol": 2.43, "RPBE": 2.32, "optB86b-vdW": 2.35}, "the path's highest hop that moves the guest": {"in which": "the guest moves 3.15 Å", "its top over the lowest pair, eV": {"r²SCAN": 1.61, "PBEsol": 1.6, "RPBE": 1.47, "optB86b-vdW": 1.56}}, "directions": "That barrier is for travel along [0 0 1] or any equivalent. A vacancy that goes further than 5.7 Å from the guest wasn't tried, and might open more directions at that barrier.", "migration barrier in all three dimensions (an upper bound), eV": {"r²SCAN": 2.88, "PBEsol": 2.75, "RPBE": 2.58, "optB86b-vdW": 2.71}, "agreement": "r²SCAN, PBEsol, RPBE and optB86b-vdW put the migration barrier from 2.40 to 2.59 eV, a spread of 7% of r²SCAN's value."}, "rates": {"about": "Each is log₁₀ of a rate in s⁻¹, as ν exp(−E/kT) with that functional's energy. ν is 4.3 THz, the frequency in a sine-shaped well of the limiting hop's r²SCAN height, length and mass. That leaves out the entropy and the number of equivalent hops, which can add two or more decades, and an error of 0.1 eV is 0.75 decades at 400 °C.", "one pair's passages over the highest saddle": {"100 °C": {"r²SCAN": -22.3, "PBEsol": -21.2, "RPBE": -19.8, "optB86b-vdW": -20.2}, "400 °C": {"r²SCAN": -6.7, "PBEsol": -6.1, "RPBE": -5.3, "optB86b-vdW": -5.5}, "800 °C": {"r²SCAN": 0.5, "PBEsol": 0.9, "RPBE": 1.4, "optB86b-vdW": 1.2}}}, "the lowest form, in r²SCAN": {"form": "The guest is on a site of Ti, 0.03 Å from its centre. Empty site: Ti (5.1 Å from the guest).", "guest's nearest atoms' distances, Å": {"Ti": [2.56, 2.62, 3.12, 3.12, 3.12, 3.14, 3.14, 3.14], "Si": [2.59, 2.59, 2.59, 2.62, 2.63, 2.63]}, "guest's moment, μB": 0.0, "relaxation volume, Å³": -8.6, "atoms around the guest (x y z from it, Å)": "Ti 0.00 0.00 2.56; Si -1.43 -1.75 -1.25; Si 2.23 -0.36 -1.25; Si -0.80 2.12 -1.25; Ti 0.00 0.00 -2.62; Si 0.80 2.13 1.30; Si -2.25 -0.37 1.30; Si 1.45 -1.76 1.30; Ti 0.94 -2.69 -1.27; Ti 1.86 2.16 -1.27; Ti -2.80 0.53 -1.27; Ti 2.80 0.53 1.32; Ti -1.86 2.15 1.32; Ti -0.94 -2.69 1.32"}, "the highest saddle, in r²SCAN": {"on a hop in which": "an atom of Ti moves 3.21 Å", "that atom's nearest atoms' distances, Å": {"Si": [2.53, 2.53, 3.21, 3.21], "Ti": [2.71, 2.71, 3.23, 3.23], "Li": [3.1]}, "guest's nearest atoms' distances, Å": {"Ti": [2.54, 2.54, 3.1, 3.11, 3.11, 3.15, 3.15], "Si": [2.6, 2.6, 2.61, 2.61, 2.76, 2.76]}, "guest's moment, μB": 0.02, "relaxation volume, Å³": 0.3, "atoms around the guest (x y z from it, Å)": "Ti -0.03 0.09 2.54; Ti -0.09 -0.03 -2.54; Si 2.22 -0.35 -1.31; Si 1.42 -1.75 1.31; Si -1.45 -1.80 -1.22; Si 0.83 2.16 1.22; Si -0.75 2.20 -1.49; Si -2.28 -0.45 1.49; Ti -2.68 1.55 0.00; Ti 2.78 0.54 1.28; Ti 0.92 -2.68 -1.28; Ti 1.87 2.17 -1.29; Ti -0.95 -2.71 1.29"}, "path": {"about": "Energies here are r²SCAN's with the quicker settings, over form A, which is the lowest with the final ones. These hops can be repeated without end, and each round advances the guest by 2.56 Å along [0 0 1] on average.", "forms": {"A": {"energy, eV": 0.0, "form": "The guest is on a site of Ti, 0.03 Å from its centre. Empty site: Ti (5.1 Å from the guest)."}, "B": {"energy, eV": 0.13, "form": "The guest is on a site of Ti, 0.06 Å from its centre. Empty site: Ti (3.1 Å from the guest)."}, "C": {"energy, eV": 0.74, "form": "The guest is on a site of Ti, 0.01 Å from its centre. Empty site: Ti (3.1 Å from the guest)."}}, "hops": [{"from": "B", "to": "C", "in which": "the guest moves 3.15 Å", "top, eV": 1.62}, {"from": "C", "to": "C", "in which": "an atom of Ti moves 3.21 Å", "top, eV": 2.64}, {"from": "C", "to": "B", "in which": "the guest moves 3.15 Å", "top, eV": 1.62}, {"from": "B", "to": "B", "in which": "an atom of Ti moves 2.28 Å", "top, eV": 1.58}]}, "run_times": ["r²SCAN relaxation of the perfect supercell, in our DFT code (144 atoms): 132 s on 16 vCPUs (AMD EPYC).", "r²SCAN single points at the full cutoff, on the fine mesh with a search for lower electronic states, and on the coarse mesh, in our DFT code, 10 runs (143 to 144 atoms): 1,166 to 4,031 s each on 32 vCPUs (AMD EPYC, Intel Xeon).", "single points in PBEsol, RPBE, optB86b-vdW, in our DFT code, 4 runs (143 to 144 atoms): 230 to 8,616 s each on 8 vCPUs (AMD EPYC, Intel Xeon).", "relaxations of a reference crystal or molecule in each functional, in our DFT code, 8 runs (2 to 16 atoms): 5 to 34 s each on 8 vCPUs (AMD EPYC).", "a search for forms and paths with the learned potential PET-OMat-S 1.0, which only proposes structures (143 atoms): 1,439 s on 8 vCPUs (AMD EPYC).", "a stretch of the search for the lowest path, which is many r²SCAN relaxations and elastic bands, in our DFT code, 2 runs (143 atoms): 2,338 to 2,804 s each on 16 vCPUs (Intel Xeon).", "a search for single sites' forms with the learned potential PET-OMat-S 1.0, which only proposes structures, 2 runs (143 to 144 atoms): 144 to 348 s each on 4 vCPUs (AMD EPYC).", "r²SCAN relaxations of one site, in our DFT code, 2 runs (143 to 144 atoms): 342 to 1,267 s each on 8 vCPUs (AMD EPYC, Intel Xeon)."]}